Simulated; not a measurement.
{"formula": "MnFe2ZnC", "space_group": "P4/mmm", "property": "plasma frequency and Fermi velocity", "method": {"name": "r²SCAN", "program": "The DFT code and BoltzTraP2 26.3.1", "known_error": "In our tests on 28 metals, its plasma frequencies missed the measured ones by 13% in the median and were mostly too high, most of all in the magnets Fe and FeSn, at 1.7 and 2.6 times the measured."}, "notes": ["BoltzTraP2 interpolated the bands from 1814 irreducible k-points. The sums over the Fermi surface are at 300 K, without spin–orbit coupling, averaged over magnetic domains. The plasma frequency is Drude's, unscreened. All electrons are taken to have one mean free path λ, which isn't calculated. Correlations that make electrons heavier are left out.", "These are the figures of the magnetic order that is given, and can change much with that order.", "The remaining notes are on the crystal's structure and ground state.", "r²SCAN puts the magnetic metals Cr, Fe and Co too low in energy beside many of their compounds, so one that has been made can seem unstable, most of all where that element is among its competing phases.", "r²SCAN can give a metal moments that are too large, or that the real one lacks, and can choose the wrong order."], "caution": "The crystal's structure or ground state is in some doubt; see the notes after the results.", "values": {"plasma_frequency_eV": 2.04, "rms_fermi_velocity_1e5_m_per_s": 1.94, "resistivity_times_mean_free_path_1e-16_ohm_m2": 25.3, "lowest_plasma_frequency_eV": 1.84, "highest_plasma_frequency_eV": 2.39, "resistivity_times_mean_free_path_along_best_axis_1e-16_ohm_m2": 19.9, "resistivity_times_mean_free_path_along_worst_axis_1e-16_ohm_m2": 29.2}, "structure": {"cell": {"a": 3.806, "c": 3.993}, "sites": [["Mn", "1a", 0, 0, 0], ["Fe", "2e", 0, 0.5, 0.5], ["Zn", "1c", 0.5, 0.5, 0], ["C", "1b", 0, 0, 0.5]], "relaxed_in": "r²SCAN", "starting_structure": "a calculated one from the Alexandria database"}, "ground_state": {"method": "r²SCAN", "program": "dft", "energy_above_hull_meV_per_atom": 89, "magnetic_order": "antiferromagnetic"}, "notes_on_the_results": {"notes": ["The plasma frequency is 1.84 eV in the ab plane and 2.39 along c, with a root mean square of 2.04. On their own k-mesh, these sums have 0.49 states per eV and atom at the Fermi level.", "The resistivity times λ is 29.2 × 10⁻¹⁶ Ω m² in the ab plane and 19.9 along c, with a harmonic mean of 25.3.", "The remaining notes are on the crystal's structure and ground state.", "In its magnetic order, a distortion strains the crystal by up to 0.8% and shifts atoms by up to 0.06 Å, which is averaged out in the structure that is given."]}, "run_times": {"this_property": ["r²SCAN single point with band energies, 12 runs (20 atoms, 500 k-points, spin-polarised): from 62 s (bands at 82 k-points) to 2.1 min (bands at 362 k-points) on 16 vCPUs (AMD EPYC), summing to 20 min.", "BoltzTraP2, band interpolation and Boltzmann transport, 4 runs (20 atoms): from 5 s (14 bands, 82 irreducible k-points) to 21 s (16 bands, 1,814 irreducible k-points) on 4 vCPUs (AMD EPYC), summing to 40 s.", "Together these used 5.3 vCPU-hours."]}}